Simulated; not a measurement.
{"formula": "La6RuRh2Ir", "space_group": "R3", "property": "Bader charges", "method": {"name": "r²SCAN, with Bader's analysis of the density", "program": "our DFT code", "known_error": "In our tests on over 100 crystals, our DFT code's and VASP's mean charges of an element differed by 0.01 e in the median, and by about 0.3 e at most, in perchlorates, where our DFT code's match a calculation with all the electrons."}, "notes": ["A Bader charge is not an oxidation state: in a salt it's usually smaller, and in an alloy it also counts how the atoms share the space.", "Our own script averages the atoms' charges, and gives any maximum of the density on a bond between two like atoms of a non-metal or metalloid to those atoms.", "Electrons between the atoms, as in an electride, count as an atom's unless the density has a maximum there.", "The values leave out spin–orbit coupling."], "values": {"mean_charges_e": {"La": 1.16, "Ru": -1.73, "Rh": -1.65, "Ir": -1.9}, "mean_basin_volumes_Å3": {"La": 27.6, "Ru": 31.7, "Rh": 31.3, "Ir": 33.7}}, "structure": {"cell": {"a": 7.193, "c": 19.648}, "sites": [["La", "9b", 0.0039, 0.669, 0], ["La", "9b", 0.0037, 0.3384, 0.1657], ["Ru", "3a", 0, 0, 0.4118], ["Rh", "3a", 0, 0, 0.2512], ["Rh", "3a", 0, 0, 0.7526], ["Ir", "3a", 0, 0, 0.9142]], "relaxed_in": "r²SCAN", "starting_structure": "a calculated one from the Alexandria database"}, "ground_state": {"method": "r²SCAN", "program": "our DFT code", "energy_above_hull_meV_per_atom": 41, "magnetic_order": "none"}, "run_times": {"this_property": ["Our DFT code, r²SCAN single point with Bader charges (10 atoms, 7×7×7 k-mesh): 19 s on 16 vCPUs (AMD EPYC)."]}}